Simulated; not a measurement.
{"title": "GeH₂ leaving (*Ge)GeH₂F, on Ge(111), with one H on each top Ge atom", "sort": "elimination of a divalent product", "process": "chemical etching, by neutral molecules or atoms in a vacuum, with no ions, light or solvent", "equation": "(*Ge)GeH₂F → *GeF + GeH₂(g)", "notation": "A star marks an atom that is bound to the rest of the solid, a dot a dangling bond, and (g) one molecule or atom in the gas.", "surface": "Ge(111), with one H on each top Ge atom. In place of one H, a further Ge atom with H, H and F was bound to the surface.", "series": [{"series": "A surface atom hands back one end group and leaves with two (the surface: Ge(111), with one H on each top Ge atom; the site: 1; the atom's end groups: H₂F; the atom's bonds to the solid: 1; the added atom: Ge)", "what_changes": "the group that moves", "here": "F"}, {"series": "A surface atom hands back one end group and leaves with two (the surface: Ge(111), with one H on each top Ge atom; the site: 1; the atom's bonds to the solid: 1; the added atom: Ge; the group that moves: F)", "what_changes": "the atom's end groups", "here": "H₂F"}, {"series": "A surface atom hands back one end group and leaves with two (the surface: Ge(111), with one H on each top Ge atom; the site: 1; the atom's end groups: H₂X; the atom's bonds to the solid: 1; the added atom: Ge; the group that moves: X)", "what_changes": "the halogen X", "here": "F"}], "method": {"slab": "The slab was cut from the bulk crystal, with 3 bilayers and an H-capped back. The lowest bilayer and its H are held. For this record DFT relaxed all but the 27 held atoms of the slab's 75 (Ge₅₅H₁₉F), in a periodic cell of 12.00 by 12.00 Å at 120° (1.25 nm²) that is 25 Å high. The cell's sides and the held atoms' places were set beforehand, with our DFT code, another plane-wave PAW code.", "dft": "Plane-wave PAW DFT in VASP 6.6.1, with a cutoff of 500 eV, a 2×2 mesh of k-points shifted from Γ by 0.5 and 0.5 of a step, Gaussian smearing of 0.01 eV and a dipole correction. Each gas is one molecule in a box, at the same cutoff. The PAW datasets are VASP's F_GW_new, Ge_GW, Ge_d and H_GW, whose projectors are applied in real space on slabs. Of an element's two, the one with the d shell as valence is for its atoms in the bonds that the search named, those that leave, those bound to N, O or F before the step, and a gas's. Structures were converged on r²SCAN+rVV10's own forces, to 0.045 eV/Å unless a doubt says otherwise, by our optimiser, in which a learned potential only chooses the next point. Each energy is then a single point from a fresh start, with its total moment held at a whole number. Where a closed shell on a slab had orbitals that polarise easily, or a narrow gap, a start with opposed moments was tried too, and a triplet if that won, if the gap was narrow or, in r²SCAN+rVV10, if one atom had filled and empty levels close together. A molecule with a small gap was tried at other total moments. Other methods began from r²SCAN+rVV10's moments, and on a slab kept an open shell's total. The lowest state is given, and that search can miss a lower one. The values in HSE06-D3(BJ), rev-vdW-DF2 and RPBE are such single points on r²SCAN+rVV10's structures, and not those methods' own minima or saddles. RPBE has no dispersion term, so can put a state that dispersion binds, as it does a large adsorbed molecule, far too high. Short launches in RPBE start each run, seed its spins, and print the charges of r²SCAN+rVV10's orbitals, which they then hold still. Their energies and forces, of which VASP can warn, aren't used. HSE06's exact exchange is on VASP's coarser grid (PRECFOCK = Fast), which by an estimate puts about 1% of such cases off by 0.02 to 0.05 eV, or over 10% of a small value.", "search": "Paths were searched with the potential PET-MAD (PET-MAD-S 1.6, learned from r²SCAN without spin), with D3(BJ) added. From 1 choice of reacting atoms it relaxed 103 poses with the bonds half made, tried to climb from 12 of them to saddles, and drove the bonds from 10 other starts, and found 22 paths, repeats included. 3 of the lowest paths were then tried in DFT. The record gives the lowest, preferring those without side reactions. Each saddle has a negative curvature in DFT, and was followed down on both sides. A lower path, or another reaction altogether, may exist. Beside those counts, a second search from 28 new starts, with another learned potential, offered DFT two further paths. The lowest product was also sought by a second search, from new starts.", "clusters": "A value “on a cluster” is the slab's in HSE06-D3(BJ), plus the named method's less HSE06-D3(BJ)'s on H11FGe5, which is cut from each structure around the reacting atoms, with H on its 9 cut bonds. A gas is its own cluster. Those runs are PySCF's, all-electron and scalar-relativistic (X2C), with density fitting and no counterpoise correction. The functionals are in x2c-TZVPPall with added diffuse functions, and the VV10 and rVV10 terms are evaluated on densities that were converged without them. CCSD(T) is on restricted Hartree–Fock orbitals in x2c-TZVPPall, with a frozen core, and without the empty natural orbitals that MP2 and HSE06 hardly fill. MP2 adds those orbitals and the step to x2c-QZVPPall with diffuse functions, without extrapolating. Whatever the cluster leaves out, such as most of a molecule's binding by dispersion, stays the hybrid's. As a test of the cut, the change from r²SCAN+rVV10 to HSE06-D3(BJ) in the reaction energy differs by 0.10 eV between cluster and slab, or 4% of that value. In six steps of deposition, ωB97M-V's values on a cluster lay a mean 0.07 eV (6%) from its values on the whole slab in our DFT code, mostly binding more, and 0.19 eV (25%) for one adsorption.", "zero_point_terms": "They are harmonic, from the vibrations of 8 atoms at and around the reacting bonds, with all the others held. DFT's are from central differences of 0.03 Å, which soften the turning of an X–H, so that a free H₂'s or HF's reads up to about 200i cm⁻¹. "}, "known_errors": ["Against seven measured activation energies of eliminations from silanes, halodisilanes and germanes in the gas, r²SCAN+rVV10 with zero-point terms was off by 0.18 eV on average (8%), and missed our mark on the changes between like reactions (0.28 eV off, or about 100% of their mean size). On those molecules ωB97M-V (7%) and CCSD(T) (5%) met our marks. Taking SiF₂, SiCl₂, GeCl₂ or GeBr₂ out of a whole dimer on a perfect (100) terrace needed about twice the energy that their measured desorption temperatures imply (2.1 eV or 93% more, for an assumed prefactor of 10¹⁴ per second), which missed our mark, so a real face probably loses them by another route. These checks, and any counts of repeated searches, are from calculations in our DFT code, another code. The quickest 26 of 28 steps that were searched afresh in both codes had the same sort of outcome, though in one a search found only a part of the path. Their r²SCAN+rVV10 barriers and other energies differed by a mean 0.018 eV (under 2%), and by at most 0.05 eV but for two reaction energies (0.13 and 0.28 eV), whose searches probably found different products. The other 2 weren't compared.", "In a random 44 steps with a whole barrier, a harder search from another seed moved that by a mean 0.04 eV (3%), and lowered no highest saddle by over 0.05 eV, but in two it found only a barrier 0.3 or 0.5 eV (5 or 48%) higher. Of eight with a partial or stray path, it lowered one by 1.05 eV (75% of those barriers' mean). Of 11 with no barrier, it gave a saddle in one. ", "Energies are electronic ones, extrapolated to no smearing, with no zero-point, thermal or entropy terms and no spin–orbit coupling. They hold for this slab and coverage, and the slab's size wasn't varied for this case."], "reacting_bonds": {"mechanism_searched": "The reacting Ge atom hands F to the Ge atom below it, and leaves.", "site_and_mechanism": "directly", "bonds_to_form": ["Ge46–F75"], "bonds_to_break": ["Ge72–F75", "Ge72–Ge46"]}, "outcome": "One saddle was found on the path. After that the new bonds are made, but what leaves had to be dragged off, and fell back when it was let go, so the path's end is no minimum. The path's end lies 0.61 eV above the saddle, so the whole step needs more than its barrier. The step's largest rise is from the surface before the step to the products apart.", "values": [{"quantity": "barrier, for a part of the step", "definition": "The energy of the saddle less that of the surface before the step.", "eV": {"r²SCAN+rVV10": 1.62, "CCSD(T) on a cluster": 1.77, "HSE06-D3(BJ)": 1.72, "rev-vdW-DF2": 1.44, "RPBE": 1.55, "ωB97M-V on a cluster": 1.6}, "agreement": "The slab's 3 methods with dispersion span 0.28 eV, or 17% of r²SCAN+rVV10's value.", "zero_point_term_to_add_eV": {"r²SCAN+rVV10": -0.06}}, {"quantity": "largest rise", "definition": "Each method's own largest rise from one state to a later one, between the reactants and the products, among the states that it calculated. In r²SCAN+rVV10 it's from the surface before the step to the products apart.", "eV": {"r²SCAN+rVV10": 2.4, "CCSD(T) on a cluster": 2.35, "HSE06-D3(BJ)": 2.47, "rev-vdW-DF2": 2.17, "RPBE": 1.74, "ωB97M-V on a cluster": 2.23}, "agreement": "The slab's 3 methods with dispersion span 0.30 eV, or 13% of r²SCAN+rVV10's value.", "zero_point_term_to_add_eV": {"r²SCAN+rVV10": -0.15}}, {"quantity": "reaction energy", "definition": "The energy of the products apart less that of the surface before the step. It's negative where the step releases energy. The surface after is the lowest of 2 relaxed forms.", "eV": {"r²SCAN+rVV10": 2.4, "CCSD(T) on a cluster": 2.35, "HSE06-D3(BJ)": 2.47, "rev-vdW-DF2": 2.17, "RPBE": 1.74, "ωB97M-V on a cluster": 2.23}, "agreement": "The slab's 3 methods with dispersion agree on the sign, and span 0.30 eV, or 13% of r²SCAN+rVV10's value. RPBE, without dispersion, has the same sign as r²SCAN+rVV10.", "zero_point_term_to_add_eV": {"r²SCAN+rVV10": -0.15}}], "notes": ["Where two minima follow each other on the path, the saddle between them wasn't located. They can differ in conformation or in bonding.", "A separate search over sites and conformers found no product of this equation alone that lies more than 0.05 eV below this path's.", "No rate is given, since the barrier or the vibrations that were calculated don't support one."], "states": {"about": "All of these are r²SCAN+rVV10's, unless a key names another method. An atom's number is its place in the cell, and a bonded neighbour is any atom within about 1.3 times the sum of the covalent radii, which at a saddle can be a mere contact. Energies count from the surface before the step, with any arriving gas far away. An imaginary wavenumber is from DFT's curvature along a direction that the optimiser's model gave, so its size is roughly a lower limit. Stiff vibrations are the harmonic ones above 1300 cm⁻¹, of the atoms around the reacting bonds alone. A slab's gap and edges are those of the whole thin slab at its k-points, surface states and underside included, so they aren't the material's own. Those points omit Γ, so they can overstate even the slab's gap, and serve only to compare states. Where a molecule has no bound empty level, its LUMO is a state of its box. The dipole is the whole cell's, and is positive where its positive end is on top. Bader's charges are left out where their basins were doubtful, and on a slab with covalent bonds between like atoms, where their signs can mislead. Hirshfeld's are on another scale, and are usually several times smaller. ", "in_order": [{"state": "the surface before the step", "is": "a minimum", "energy_eV": 0.0, "lengths_Å": {"Ge46–F75": 3.3, "Ge72–F75": 1.76, "Ge72–Ge46": 2.42}, "stiff_vibrations_per_cm": [2101, 2124], "bonded_neighbours_Å": {"Ge46": "Ge72 2.42, Ge40 2.44, Ge39 2.44, Ge37 2.44", "Ge72": "H74 1.53, H73 1.53, F75 1.76, Ge46 2.42", "F75": "Ge72 1.76"}, "hirshfeld_charges_e": {"Ge46": 0.0, "Ge72": 0.32, "F75": -0.24}, "gap_eV": {"r²SCAN+rVV10": 1.49, "HSE06-D3(BJ)": 1.82}, "band_edges_from_the_vacuum_eV": {"r²SCAN+rVV10": {"highest_filled": -4.82, "lowest_empty": -3.33}, "HSE06-D3(BJ)": {"highest_filled": -5.0, "lowest_empty": -3.18}}, "dipole_e_Å": -0.09}, {"state": "the path's start", "is": "a minimum", "energy_eV": 0.01, "lengths_Å": {"Ge46–F75": 3.33, "Ge72–F75": 1.76, "Ge72–Ge46": 2.43}}, {"state": "the saddle", "is": "a saddle", "energy_eV": 1.62, "lengths_Å": {"Ge46–F75": 1.95, "Ge72–F75": 2.03, "Ge72–Ge46": 2.84}, "angles_deg": {"Ge72–F75–Ge46": 91, "Ge72–Ge46–F75": 46}, "stiff_vibrations_per_cm": [1941, 1973], "bonded_neighbours_Å": {"Ge46": "F75 1.95, Ge40 2.44, Ge39 2.44, Ge37 2.45", "Ge72": "H73 1.57, H74 1.57, F75 2.03", "F75": "Ge46 1.95, Ge72 2.03"}, "hirshfeld_charges_e": {"Ge46": 0.14, "Ge72": 0.17, "F75": -0.17}, "gap_eV": {"r²SCAN+rVV10": 1.43, "HSE06-D3(BJ)": 1.78}, "dipole_e_Å": -0.25}, {"state": "intermediate 1", "is": "a minimum", "energy_eV": 1.61, "lengths_Å": {"Ge46–F75": 1.88, "Ge72–F75": 2.09, "Ge72–Ge46": 3.1}}, {"state": "the path's end", "is": "no minimum, but the point to which the atoms were dragged", "energy_eV": 2.23, "lengths_Å": {"Ge46–F75": 1.79, "Ge72–F75": 3.45, "Ge72–Ge46": 5.06}}, {"state": "the surface after the step", "is": "a minimum", "lengths_Å": {"Ge46–F75": 1.77}, "bonded_neighbours_Å": {"Ge46": "F75 1.77, Ge40 2.44, Ge39 2.44, Ge37 2.44", "F75": "Ge46 1.77"}, "hirshfeld_charges_e": {"Ge46": 0.17, "F75": -0.26}, "gap_eV": {"r²SCAN+rVV10": 1.48, "HSE06-D3(BJ)": 1.81}, "band_edges_from_the_vacuum_eV": {"r²SCAN+rVV10": {"highest_filled": -4.99, "lowest_empty": -3.51}, "HSE06-D3(BJ)": {"highest_filled": -5.17, "lowest_empty": -3.36}}, "dipole_e_Å": -0.21}, {"state": "the leaving gas", "is": "a molecule of GeH₂", "stiff_vibrations_per_cm": [1907, 1920], "bonded_neighbours_Å": {"Ge72": "H73 1.59, H74 1.59"}, "hirshfeld_charges_e": {"Ge72": 0.23}, "homo_lumo_gap_eV": {"r²SCAN+rVV10": 2.44, "HSE06-D3(BJ)": 3.15}}]}, "structures": {"about": "Positions in Å of the reacting groups and the atoms that hold them, with the vacuum along +z. The minima and saddles are r²SCAN+rVV10's. The slab is periodic in its plane, so two bonded atoms may be printed a cell apart.", "the path's start": "Ge37 2.00 8.09 14.08; Ge39 4.00 4.61 14.05; Ge40 6.01 8.09 14.05; Ge46 4.01 6.92 14.84; Ge72 3.95 6.97 17.26; H73 3.77 5.62 17.96; H74 5.06 7.78 17.94; F75 2.47 7.86 17.63", "the saddle": "Ge37 2.00 8.08 14.04; Ge39 4.01 4.57 14.09; Ge40 6.05 8.10 14.09; Ge46 4.03 6.91 14.76; Ge72 5.19 6.29 17.27; H73 4.46 5.40 18.33; H74 5.62 7.46 18.23; F75 3.51 7.22 16.62", "the surface after the step": "Ge37 1.98 8.10 14.06; Ge39 4.00 4.59 14.06; Ge40 6.03 8.10 14.06; Ge46 4.00 6.93 14.75; F75 4.01 6.93 16.52"}, "run_times": ["relaxations with the learned potential PET-MAD and D3(BJ) (75 atoms): 56 s on 8 vCPUs (AMD EPYC).", "search for the step's paths with the learned potential PET-MAD and D3(BJ) (75 atoms): 538 s on 16 vCPUs (AMD EPYC).", "starts for a second search with the learned potential PET-MAD and D3(BJ) (75 atoms): 211 s on 8 vCPUs (AMD EPYC).", "searches for saddles and their ends with a learned potential, and not DFT (75 atoms): 19 s on one shared H100.", "single points on a second search's paths with the learned potential PET-MAD and D3(BJ) (75 atoms): 27 s on 4 vCPUs (Intel Xeon).", "search for the lowest product with the learned potential PET-MAD and D3(BJ) (75 atoms): 62 s on 16 vCPUs (Intel Xeon).", "first guesses at the step's saddles with the learned potential PET-MAD and D3(BJ) (75 atoms): 109 s on 16 vCPUs (Intel Xeon).", "relaxations with a learned potential, and not DFT (72 atoms): 8 s on one shared H100.", "checks of the proposed structures with the learned potential PET-MAD and D3(BJ) (75 atoms): 16 s on 8 vCPUs (Intel Xeon).", "single points of a molecule or a capped cluster in HSE06-D3(BJ), ωB97M-V, r²SCAN+rVV10, in a triple-zeta basis, in PySCF, 4 runs (3 to 17 atoms): 12 to 159 s each on 8 vCPUs (AMD EPYC).", "CCSD(T) of a molecule or a capped cluster in a triple-zeta basis, with MP2 in a quadruple-zeta one, in PySCF, 3 runs (14 to 17 atoms): 560 to 1,788 s each on 16 vCPUs (AMD EPYC).", "CCSD(T) of a molecule or a capped cluster in a triple-zeta basis, with MP2 in a quadruple-zeta one, in PySCF (3 atoms): 11 s on 8 vCPUs (AMD EPYC)."]}